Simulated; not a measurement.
{"formula": "NiFeSe4", "space_group": "C2/m", "property": "Bader charges", "method": {"name": "r²SCAN+rVV10, with Bader's analysis of the density", "program": "our DFT code", "known_error": "In our tests on over 100 crystals, our DFT code's and VASP's mean charges of an element differed by 0.01 e in the median, and by about 0.3 e at most, in perchlorates, where our DFT code's match a calculation with all the electrons."}, "notes": ["A Bader charge is not an oxidation state: in a salt it's usually smaller, and in an alloy it also counts how the atoms share the space.", "Our own script averages the atoms' charges, and gives any maximum of the density on a bond between two like atoms of a non-metal or metalloid to those atoms.", "Electrons between the atoms, as in an electride, count as an atom's unless the density has a maximum there.", "The remaining notes are on the crystal's structure and ground state.", "A non-collinear magnetic order, of which none was calculated, may be lower.", "Without a U, r²SCAN+rVV10 can turn an insulating sulfide or selenide with moments into a metal, as r²SCAN did GaV₄S₈ in our tests, though most such metals had no gap in HSE06 either.", "r²SCAN+rVV10 can give a metal moments that are too large, or that the real one lacks, and can choose the wrong order."], "caution": "The crystal's structure or ground state is in some doubt; see the notes after the results.", "structure": {"cell": {"a": 12.023, "b": 3.474, "c": 6.154, "beta": 119.69}, "sites": [["Ni", "2a", 0, 0, 0], ["Fe", "2d", 0, 0.5, 0.5], ["Se", "4i", 0.1219, 0, 0.787], ["Se", "4i", 0.38, 0, 0.7156]], "relaxed_in": "r²SCAN+rVV10", "starting_structure": "a calculated one from the Alexandria database"}, "values": {"mean_charges_e": {"Ni": 0.49, "Fe": 0.8, "Se": -0.32}, "mean_basin_volumes_Å3": {"Ni": 10.4, "Fe": 10.1, "Se": 22.8}}, "ground_state": {"method": "r²SCAN+rVV10", "program": "our DFT code", "energy_above_hull_meV_per_atom": 55, "magnetic_order": "antiferromagnetic"}, "notes_on_the_results": {"notes": ["The remaining notes are on the crystal's structure and ground state.", "Another structure of this formula, one from the Materials Project in space group P2_1/c, lies 48 meV per atom below the crystal."]}, "run_times": {"this_property": ["Our DFT code, r²SCAN+rVV10 single point with Bader charges (12 atoms, 384 k-points, spin-polarised): 53 s on 16 vCPUs (AMD EPYC)."]}}